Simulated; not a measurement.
{"formula": "ScRh4In3", "space_group": "I4/mmm", "property": "orbital make-up of the electronic states", "method": {"name": "r²SCAN, with Löwdin's projections of the states", "program": "our DFT code", "known_error": "In our tests on 61 crystals, our DFT code and VASP agreed within 0.05 eV on a centre and 1 point on a share nine times in ten, but another choice of orbitals often changes a share by 10 to 60% of itself, and typically moves a centre by 0.1 eV, or by 0.3 for an early metal's d and 0.7 for a metal's p."}, "notes": ["Our DFT code projects the states on free atoms' orbitals, made orthogonal by Löwdin's method, and our own script averages over energy, so counts and shares are approximate.", "A shell's centre is the mean energy of the middle 80% of its filled states, over all its element's atoms, and its marks are the means around their 10% and 90% points. Its count includes its share of the bonds, so a formally empty shell has one too.", "Energies are from the Fermi level, and states are counted down to −12 eV, or −17 for Sc 3d, In 5s and In 5p. A shell may have gaps between its marks, so its centre is a mean and needn't be a level. Weight in a distant band can pull a mark far out, and the centre too.", "Densities of states are of both spins, and are converged to about 5%, except beside narrow peaks and in dips. Those at the Fermi level are averaged over about 0.1 eV, so beside a steep edge they take in its tail.", "The rest of the states lies in shells that aren't named, such as most elements' outer s, or in no orbital, as between the atoms. Most metals' empty p shells aren't projected on, so their neighbours' counts and shares take in part of that weight.", "The d shell of Sc is wide enough to take in part of the neighbours' states, so its weight in the filled states and at the Fermi level can be too high.", "These states are calculated without spin–orbit coupling, which would split In 5p."], "values": {"filled_shells": {"Sc 3d": {"electrons_per_atom": 1.7, "centre_eV": -2.89, "lower_mark_eV": -5.4, "upper_mark_eV": -0.9}, "Rh 4d": {"electrons_per_atom": 8.5, "centre_eV": -2.72, "lower_mark_eV": -4.4, "upper_mark_eV": -1.5}, "In 5s": {"electrons_per_atom": 1.0, "centre_eV": -6.99, "lower_mark_eV": -9.0, "upper_mark_eV": -3.7}, "In 5p": {"electrons_per_atom": 2.1, "centre_eV": -3.98, "lower_mark_eV": -7.4, "upper_mark_eV": -1.4}}, "states_at_the_fermi_level_per_eV_per_atom": 0.38, "mean_states_per_eV_per_atom_in_ranges_from_the_fermi_level": {"−1.5 to 0 eV": 0.35, "−0.3 to 0 eV": 0.25, "0 to 0.3 eV": 0.62, "0 to 1.5 eV": 0.48}, "shares_at_the_fermi_level_percent": {"Rh 4d": 61, "In 5p": 22, "Sc 3d": 9, "In 5s": 2, "the rest": 7}, "states_at_the_fermi_level_per_eV_per_atom_of_its_element": {"Sc 3d": 0.26, "Rh 4d": 0.47, "In 5s": 0.015, "In 5p": 0.23}}, "structure": {"cell": {"a": 4.53, "c": 12.785}, "sites": [["Sc", "2a", 0, 0, 0], ["Rh", "8g", 0, 0.5, 0.1258], ["In", "2b", 0, 0, 0.5], ["In", "4e", 0, 0, 0.2495]], "relaxed_in": "r²SCAN", "starting_structure": "a calculated one from the Alexandria database"}, "ground_state": {"method": "r²SCAN", "program": "our DFT code", "energy_above_hull_meV_per_atom": 0, "magnetic_order": "none"}, "notes_on_the_results": {"notes": ["Within 1.5 eV of the Fermi level the density of states, per eV and atom and averaged over about 0.1 eV, is highest (0.97) at the lower end of that range. Within 1.5 eV of the Fermi level it is lowest (0.16) at −0.45 eV."]}, "run_times": {"this_property": ["Our DFT code, r²SCAN single point with density of states (8 atoms, 8×8×8 k-mesh, 15×15×15 k-mesh for the density of states): 14 s on 16 vCPUs (AMD EPYC)."]}}